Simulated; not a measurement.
{"formula": "Pd6Zn5Si", "space_group": "Immm", "property": "Bader charges", "method": {"name": "r²SCAN, with Bader's analysis of the density", "program": "our DFT code", "known_error": "In our tests on over 100 crystals, our DFT code's and VASP's mean charges of an element differed by 0.01 e in the median, and by about 0.3 e at most, in perchlorates, where our DFT code's match a calculation with all the electrons."}, "notes": ["Sites are numbered by element in the order of the structure's list, and are given only where an element's atoms differ by 0.05 e or more.", "A Bader charge is not an oxidation state: in a salt it's usually smaller, and in an alloy it also counts how the atoms share the space.", "Our own script averages the atoms' charges, and gives any maximum of the density on a bond between two like atoms of a non-metal or metalloid to those atoms.", "Electrons between the atoms, as in an electride, count as an atom's unless the density has a maximum there."], "structure": {"cell": {"a": 4.058, "b": 6.813, "c": 12.058}, "sites": [["Pd", "4g", 0, 0.2788, 0], ["Pd", "8l", 0, 0.2354, 0.3375], ["Zn", "2b", 0, 0.5, 0.5], ["Zn", "4i", 0, 0, 0.1582], ["Zn", "4j", 0.5, 0, 0.318], ["Si", "2c", 0.5, 0.5, 0]], "relaxed_in": "r²SCAN", "starting_structure": "a calculated one from the Alexandria database"}, "values": {"mean_charges_e": {"Pd": -0.5, "Zn": 0.46, "Si": 0.68}, "charges_of_unlike_sites_e": {"Zn1": 0.44, "Zn2": 0.45, "Zn3": 0.49}, "mean_basin_volumes_Å3": {"Pd": 16.4, "Zn": 11.4, "Si": 11.1}}, "ground_state": {"method": "r²SCAN", "program": "our DFT code", "energy_above_hull_meV_per_atom": 14, "magnetic_order": "none"}, "run_times": {"this_property": ["Our DFT code, r²SCAN single point with Bader charges (12 atoms, 480 k-points): 51 s on 4 vCPUs (AMD EPYC)."]}}